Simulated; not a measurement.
{"formula": "Sr2Ag2RuO6", "space_group": "C2/m", "property": "phonon spectrum", "method": {"name": "harmonic phonons by finite displacements in r²SCAN", "program": "Our DFT code for the forces and phonopy 4.13 for the interpolation, with our own scripts for the force constants and sums", "known_error": "In our tests of r²SCAN, 11 of 136 crystals with a measured structure had an imaginary mode, and in 7 crystals whose lowest mode was at 20i to 73i cm⁻¹, VASP's lay within 9 cm⁻¹ of it."}, "notes": ["The force constants are from frozen waves at 6 distinct wavevectors, on a superlattice that is at least 12 Å across. The softest waves were calculated again with more k-points.", "The electrons are smeared by 0.15 eV, which weakens any anomaly that comes from the Fermi surface.", "The zone's boundary is listed only where a wave doubles the cell.", "The k-points can move a metal's low modes far: in our tests a denser mesh raised one by half in one metal, and made a large imaginary one real in another.", "The spectrum is that of this magnetic state, and weak moments that the real metal lacks could hide an instability.", "The dispersion's lines are in the reciprocal axes of the conventional cell, and run from Γ up to the wave that doubles the primitive cell. A point with * is interpolated, which is least sure for the lowest branches, and can make a real mode imaginary.", "A negative frequency is an imaginary one.", "Wavevectors q are in the reciprocal axes of the conventional cell. After ≡ comes the shortest equivalent one.", "The remaining notes are on the crystal's structure and ground state.", "Without a U, r²SCAN can turn an insulating oxide or halide with moments into a metal.", "r²SCAN can give a metal moments that are too large, or that the real one lacks, and can choose the wrong order."], "caution": "Some of these results are doubtful; see the notes after them.", "structure": {"cell": {"a": 6.029, "b": 10.574, "c": 6.229, "beta": 96.87}, "sites": [["Ag", "4g", 0, 0.1362, 0], ["Sr", "4h", 0, 0.3346, 0.5], ["Ru", "2c", 0, 0, 0.5], ["O", "4i", 0.2796, 0, 0.663], ["O", "8j", 0.11, 0.1366, 0.324]], "relaxed_in": "r²SCAN", "starting_structure": "a calculated one from the Alexandria database"}, "values": {"has_imaginary_modes": true, "most_imaginary_frequency_cm-1": -37, "most_imaginary_at": "Γ", "highest_frequency_cm-1": 666, "optical_frequencies_at_gamma_cm-1": [-37, 39, 69, 83, 101, 104, 109, 177, 187, 194, 201, 218, 223, 257, 268, 284, 316, 341, 345, 353, 374, 415, 423, 474, 539, 551, 566, 567, 617, 641], "frequencies_at_zone_boundary_cm-1": {"q = (0, 0, 1/2)": [-27, 18, 23, 47, 64, 64, 81, 99, 139, 141, 172, 182, 183, 192, 204, 218, 277, 280, 295, 312, 346, 356, 359, 373, 424, 428, 471, 508, 551, 577, 599, 611, 631], "q = (1, 0, 0) ≡ (0, 1, 0)": [-14, -13, 52, 55, 57, 70, 82, 105, 113, 116, 149, 154, 171, 200, 220, 231, 259, 262, 304, 306, 343, 350, 357, 397, 429, 434, 506, 554, 559, 563, 563, 601, 617], "q = (1/2, 1/2, 1/2)": [26, 40, 64, 68, 71, 97, 104, 116, 120, 137, 138, 165, 174, 182, 219, 226, 268, 278, 301, 304, 342, 370, 382, 411, 421, 449, 459, 522, 539, 551, 577, 598, 653], "q = (1/2, 1/2, 0)": [27, 42, 51, 58, 63, 80, 104, 114, 116, 116, 133, 170, 170, 214, 226, 230, 249, 282, 303, 306, 335, 364, 366, 388, 420, 450, 452, 538, 547, 557, 567, 583, 664], "q = (1, 0, 1/2) ≡ (0, 1, 1/2)": [50, 54, 58, 60, 68, 96, 108, 111, 116, 130, 146, 155, 173, 185, 210, 221, 258, 274, 299, 306, 358, 361, 392, 394, 432, 438, 490, 527, 536, 580, 581, 598, 626]}, "dispersion_cm-1": {"(ζ, 0, 0)": {"ζ = 0": [-37, 0, 0, 0, 39, 69, 83, 101, 104, 109, 177, 187, 194, 201, 218, 223, 257, 268, 284, 316, 341, 345, 353, 374, 415, 423, 474, 539, 551, 566, 567, 617, 641], "ζ = 1/2*": [31, 38, 46, 61, 62, 83, 101, 105, 115, 129, 132, 158, 193, 203, 227, 231, 249, 285, 297, 310, 332, 362, 376, 377, 427, 446, 454, 538, 547, 559, 567, 582, 665], "ζ = 1": [-14, -13, 52, 55, 57, 70, 82, 105, 113, 116, 149, 154, 171, 200, 220, 231, 259, 262, 304, 306, 343, 350, 357, 397, 429, 434, 506, 554, 559, 563, 563, 601, 617]}, "(0, ζ, 0)": {"ζ = 0": [-37, 0, 0, 0, 39, 69, 83, 101, 104, 109, 177, 187, 194, 201, 218, 223, 257, 268, 284, 316, 341, 345, 353, 374, 415, 423, 474, 539, 551, 566, 567, 617, 641], "ζ = 1/2*": [-32, 9, 38, 46, 54, 66, 90, 100, 110, 118, 145, 162, 196, 200, 218, 228, 258, 266, 295, 316, 333, 345, 356, 392, 424, 426, 490, 546, 552, 564, 566, 617, 625], "ζ = 1": [-14, -13, 52, 55, 57, 70, 82, 105, 113, 116, 149, 154, 171, 200, 220, 231, 259, 262, 304, 306, 343, 350, 357, 397, 429, 434, 506, 554, 559, 563, 563, 601, 617]}, "(0, 0, ζ)": {"ζ = 0": [-37, 0, 0, 0, 39, 69, 83, 101, 104, 109, 177, 187, 194, 201, 218, 223, 257, 268, 284, 316, 341, 345, 353, 374, 415, 423, 474, 539, 551, 566, 567, 617, 641], "ζ = 1/4*": [-32, 12, 16, 45, 61, 71, 73, 95, 111, 128, 175, 184, 191, 200, 210, 219, 268, 282, 286, 316, 339, 350, 356, 373, 419, 427, 472, 521, 551, 568, 589, 616, 635], "ζ = 1/2": [-27, 18, 23, 47, 64, 64, 81, 99, 139, 141, 172, 182, 183, 192, 204, 218, 277, 280, 295, 312, 346, 356, 359, 373, 424, 428, 471, 508, 551, 577, 599, 611, 631]}}, "density_of_states": {"bin_width_cm-1": 40, "percent_of_modes": [4, 12, 10, 8, 6, 8, 5, 7, 5, 7, 6, 3, 1, 7, 7, 2, 2], "percent_imaginary": 0.9}, "mean_frequency_cm-1": null, "zero_point_energy_meV_per_atom": null, "vibrational_entropy_J_per_K_mol_atoms": null, "isochoric_heat_capacity_J_per_K_mol_atoms": null}, "ground_state": {"method": "r²SCAN", "program": "our DFT code", "energy_above_hull_meV_per_atom": 146, "magnetic_order": "ferromagnetic", "kind_of_order_is_decided_in_this_method": false}, "notes_on_the_results": {"notes": ["There are imaginary modes at 3 of the 6 wavevectors that were calculated. The lowest calculated mode is 37i cm⁻¹ at Γ. It has 58% of its kinetic energy on Sr and 34% on Ag. Sr moves furthest. So in r²SCAN the crystal would distort at 0 K, but that functional can invent such a mode in a magnetic metal. In our test it gave a stable ferromagnet (hcp Co) a mode of about 250i cm⁻¹ in two codes, where PBEsol has a real one at 266 cm⁻¹.", "The sums over the modes don't count as values, since they need every mode to be real. With every imaginary mode, which is 0.9% of all, taken as a real one of the same size, the sums over the zone give a mean frequency of 282 cm⁻¹, a zero-point energy of 52.4 meV per atom, and at 298 K an entropy of 27.4 and a heat capacity of 20.7 J/(K·mol of atoms). The lowest gap in the spectrum runs from 231 to 249 cm⁻¹.", "It's calculated as a metal, without LO–TO splitting, so if the real crystal has a gap, the top of each band of modes may be too low.", "The forces are those of its calculated ferromagnetic order at 0 K.", "The remaining notes are on the crystal's structure and ground state.", "The magnetic order is undecided, since the lowest states are too close to rank with confidence.", "The ground state leaves out spin–orbit coupling, which is strong on Ru, and can change or remove the moments, and with them the order and any gap."]}, "run_times": {"this_property": ["Our DFT code, r²SCAN single point, 172 runs (spin-polarised): from 17 s (11 atoms, 320 k-points) to 9.4 min (22 atoms, 360 k-points) on 16 vCPUs, summing to 7.0 h.", "phonopy, phonon spectrum and thermal properties from given force constants (11 atoms): 2 s on 4 vCPUs (AMD EPYC).", "phonopy, phonon density of states from given force constants (11 atoms): 2 s on 4 vCPUs (AMD EPYC).", "phonopy, phonon dispersion from given force constants (11 atoms): 2 s on 4 vCPUs (AMD EPYC).", "Together these used 113 vCPU-hours."]}}